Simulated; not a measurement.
{"formula": "Ti3GeO8", "space_group": "C222", "property": "lattice thermal conductivity", "of": {"temperature_K": 300}, "method": {"name": "the phonons' Boltzmann equation with three-phonon, four-phonon and isotope scattering, and wave-like tunnelling between branches, on forces from r²SCAN", "program": "The DFT code, phono3py 4.13 and FourPhonon 1.3, with our own scripts for the force constants", "known_error": "In our test of r²SCAN near 300 K on 44 crystals that are bonded in three dimensions, it lay typically 13% above single crystals' measured values and 50% above polycrystals', and one in ten was off by a factor of 2."}, "notes": ["The crystal is taken as perfectly ordered, and any mixing of its elements on one kind of site, as in a solid solution, would usually lower the conductivity, and greatly if their masses differ widely.", "The conductivity is a mean over directions, for the perfect lattice as it is at 0 K, whether or not that survives to this temperature.", "The force constants were fitted to the forces in 118 randomly displaced supercells, with Born charges found by perturbation theory with r²SCAN.", "The strongest bonds set the cubic forces' share, which says little of a loosely held atom.", "The carriers' medians are weighted by the heat that each mode carries, and that of the free path needn't be the product of the other two. These medians follow whichever modes still carry the heat, so more scattering can raise them.", "Branches are counted from the lowest at each wavevector.", "The phonons' mesh has 810 wavevectors, and a listed mode's share of the heat is that of all its equivalent wavevectors together. The modes nearest Γ also stand for the longer waves that the mesh misses, so their shares, and those of the lowest frequencies, depend on the mesh.", "Tunnelling between branches is in the conductivity, and is left out of the shares of the heat and of the medians.", "The grains' walls are taken to scatter every phonon. The values by axis within one grain have the bulk crystal's tunnelling.", "An element's sites are numbered in the order in which the structure lists them.", "Wavevectors q are in the reciprocal axes of the conventional cell. After ≡ comes the shortest equivalent one.", "The remaining notes are on the crystal's structure and ground state.", "The gap in r²SCAN is typically 20 to 30% too narrow, by our tests."], "structure": {"cell": {"a": 5.296, "b": 9.565, "c": 5.297}, "sites": [["Ti", "2a", 0, 0, 0], ["Ti", "4k", 0.25, 0.25, 0.7498], ["Ge", "2c", 0.5, 0, 0.5], ["O", "4g", 0, 0.2047, 0], ["O", "4h", 0, 0.301, 0.5], ["O", "8l", 0.2472, 0.4593, 0.7456]], "relaxed_in": "r²SCAN", "starting_structure": "a calculated one from the Alexandria database"}, "values": {"conductivity_W_per_m_K": 12, "conductivity_by_axis_W_per_m_K": {"a": 13, "b": 8.9, "c": 13}, "isotopically_pure_conductivity_W_per_m_K": 12, "conductivity_in_100_nm_grains_W_per_m_K": 7.6, "conductivity_by_axis_within_one_100_nm_grain_W_per_m_K": {"a": 9.1, "b": 4.7, "c": 8.9}, "frequency_below_which_heat_is_carried_in_100_nm_grains_cm-1": {"50%": 118, "90%": 281}, "percent_of_heat_by_the_lowest_three_branches_in_100_nm_grains": 64, "lattice_thermal_diffusivity_mm2_per_s": 4.3, "isochoric_heat_capacity_MJ_per_m3_K": 2.69, "heat_carriers": {"median_free_path_nm": 41, "median_speed_km_per_s": 3.8, "median_lifetime_ps": 8.7, "percent_of_heat_capacity_that_carries_half_the_heat": 0.97}, "frequency_below_which_heat_is_carried_cm-1": {"50%": 87, "90%": 250}, "percent_of_heat_by_frequency_cm-1": {"0 to 50": 22, "50 to 100": 34, "100 to 150": 20, "150 to 200": 8, "200 to 250": 5, "250 to 300": 5, "300 to 350": 2, "over 350": 3}, "percent_of_heat_by_branch": {"1": 35, "2": 22, "3": 20, "4": 2, "5": 4, "6": 2, "7 to 36": 16}, "modes_that_carry_the_most_heat": [{"branch": 3, "at": "q = (0, 1/5, 0)", "equivalent_wavevectors": 2, "frequency_cm-1": 52, "speed_km_per_s": 7.4, "lifetime_ps": 60, "percent_of_heat": 4.3}, {"branch": 1, "at": "q = (1/9, 1/5, 1/9)", "equivalent_wavevectors": 8, "frequency_cm-1": 47, "speed_km_per_s": 3.9, "lifetime_ps": 46, "percent_of_heat": 2.8}, {"branch": 1, "at": "q = (1/9, 0, 1/9)", "equivalent_wavevectors": 4, "frequency_cm-1": 37, "speed_km_per_s": 4.4, "lifetime_ps": 65, "percent_of_heat": 2.8}, {"branch": 2, "at": "q = (0, 1/5, 0)", "equivalent_wavevectors": 2, "frequency_cm-1": 27, "speed_km_per_s": 3.6, "lifetime_ps": 150, "percent_of_heat": 2.6}, {"branch": 1, "at": "q = (0, 0, 1/9)", "equivalent_wavevectors": 2, "frequency_cm-1": 25, "speed_km_per_s": 3.8, "lifetime_ps": 120, "percent_of_heat": 2.4}, {"branch": 2, "at": "q = (1/9, 0, 1/9)", "equivalent_wavevectors": 4, "frequency_cm-1": 39, "speed_km_per_s": 3.8, "lifetime_ps": 72, "percent_of_heat": 2.3}, {"branch": 1, "at": "q = (0, 1/5, 0)", "equivalent_wavevectors": 2, "frequency_cm-1": 24, "speed_km_per_s": 3.5, "lifetime_ps": 140, "percent_of_heat": 2.2}, {"branch": 3, "at": "q = (0, 1/5, 1/9)", "equivalent_wavevectors": 4, "frequency_cm-1": 78, "speed_km_per_s": 7.6, "lifetime_ps": 16, "percent_of_heat": 2.1}], "heat_capacity_weighted_anharmonic_linewidth_percent_of_frequency": 2.6, "cubic_forces_at_classical_thermal_displacements_percent_of_harmonic": 14, "four_phonon_percent_of_heat_carrying_phonons_scattering": 6, "tunnelling_percent_of_conductivity": 7}, "ground_state": {"method": "r²SCAN", "program": "dft", "energy_above_hull_meV_per_atom": 30, "magnetic_order": "none"}, "notes_on_the_results": {"notes": ["The conductivity would be 6% higher without four-phonon scattering, and unchanged in the relaxation-time approximation.", "Our own correction for the longest sound waves, which phono3py's mesh samples poorly, gives 13% of the conductivity.", "Tunnelling isn't calculated again for the mean values without four-phonon scattering, with one isotope of each element and in grains, but is held at 0.79 W/(m K).", "By the fitted force constants, the lowest optical mode at Γ is 126 cm⁻¹, with 93% of its kinetic energy on O (53% on O1 and 36% on O2); and the lowest mode of the waves that double the cell, at the zone-boundary point q = (1, 0, 0) ≡ (0, 1, 0), is 77 cm⁻¹, with 47% of its kinetic energy on Ti (29% on Ti2 and 18% on Ti1), 28% on O (15% on O3) and 24% on Ge.", "A separate calculation of its harmonic spectrum, by frozen waves, found no imaginary mode at its own wavevectors."]}, "run_times": {"this_property": ["Drawing of randomly displaced supercells: 2 s on 4 vCPUs (AMD EPYC).", "r²SCAN single point, 46 runs: from 7 s (60 atoms, 2×2×2 k-mesh) to 20 s (60 atoms, 16 k-points) on 16 vCPUs (AMD EPYC), summing to 8.8 min.", "r²SCAN single point, 76 runs: from 10 s (36 atoms, 2×2×2 k-mesh) to 37 s (60 atoms, 6 k-points) on 4 vCPUs (AMD EPYC), summing to 28 min.", "r²SCAN DFPT permittivity and Born charges with their ground state (12 atoms, 5×5×5 k-mesh, further k-points of its own for the field's response): 22 s on 4 vCPUs (Intel Xeon 6975P-C).", "phono3py and FourPhonon, phonon Boltzmann transport with three-phonon scattering and randomly sampled four-phonon processes, after a fit of force constants to given forces (12 atoms, 810 three-phonon q-points): 4.2 min on 16 vCPUs (Intel Xeon).", "Together these used 5.4 vCPU-hours."]}}